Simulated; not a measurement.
{"formula": "C11H16NO5P", "space_group": "P2_1", "property": "spin–orbit splittings at the band edges", "method": {"name": "r²SCAN with spin–orbit coupling", "program": "dft", "known_error": "In our tests on 11 semiconductors with no atom heavier than tellurium, r²SCAN's split-off energies were typically 5% under the measured ones (in Carrier and Wei, arXiv:cond-mat/0403409), while its gaps are usually too narrow, and its spin splittings have had only one test against measurement (Sakano et al., arXiv:1205.3005)."}, "notes": ["The bands, and so the gap, were made self-consistent with spin–orbit coupling, with no atom moved.", "The remaining notes are on the crystal's structure and ground state.", "The gap in r²SCAN+rVV10 is typically 20 to 30% too narrow, by our tests."], "caution": "The crystal's structure or ground state is in some doubt; see the notes after the results.", "values": {"r²SCAN_gap_without_the_coupling_eV": 4.43, "r²SCAN_gap_with_the_coupling_eV": 4.43, "valence_top_at": "Γ", "conduction_bottom_at": "Γ", "valence_spin_splitting_meV": 0, "valence_spin_splitting_coefficient_α_eV_Å": "under 0.05", "conduction_spin_splitting_meV": 0, "conduction_spin_splitting_coefficient_α_eV_Å": "under 0.05"}, "structure": {"cell": {"a": 6.045, "b": 6.536, "c": 15.873, "beta": 96.89}, "sites": [["C", "2a", -0.0236, 0, 0.1508], ["C", "2a", 0.0605, 0.3145, 0.8911], ["C", "2a", 0.098, 0.7368, 0.0606], ["C", "2a", 0.1711, 0.1118, 0.1456], ["C", "2a", 0.1922, 0.4757, 0.6197], ["C", "2a", 0.2057, 0.3129, 0.1911], ["C", "2a", 0.2941, 0.2889, 0.2861], ["C", "2a", 0.2936, 0.8455, 0.0556], ["C", "2a", 0.3297, 0.0314, 0.0979], ["C", "2a", 0.3715, 0.6376, 0.6161], ["C", "2a", 0.4621, 0.7194, 0.704], ["H", "2a", 0.0478, 0.3963, 0.1856], ["H", "2a", 0.1476, 0.5602, 0.8117], ["H", "2a", 0.2132, 0.2304, 0.8862], ["H", "2a", 0.1399, 0.1959, 0.6653], ["H", "2a", 0.069, 0.5927, 0.0274], ["H", "2a", 0.1465, 0.8715, 0.5804], ["H", "2a", 0.196, 0.1702, 0.3135], ["H", "2a", 0.2366, 0.7395, 0.4987], ["H", "2a", 0.3219, 0.4089, 0.1609], ["H", "2a", 0.352, 0.8405, 0.7224], ["H", "2a", 0.4078, 0.9097, 0.5547], ["H", "2a", 0.4599, 0.7512, 0.3021], ["H", "2a", 0.4526, 0.594, 0.7489], ["H", "2a", 0.419, 0.7862, 0.0186], ["H", "2a", 0.4825, 0.1158, 0.0932], ["H", "2a", 0.5071, 0.5652, 0.5871], ["P", "2a", 0.2342, 0.5222, 0.3412], ["O", "2a", 0.0048, 0.4931, 0.5825], ["O", "2a", 0.0187, 0.0277, 0.6632], ["O", "2a", 0.2641, 0.3188, 0.6667], ["O", "2a", 0.3057, 0.7065, 0.2852], ["O", "2a", 0.3577, 0.5323, 0.4294], ["N", "2a", 0.2802, 0.8014, 0.5578]], "relaxed_in": "r²SCAN+rVV10", "starting_structure": "a measured one from the Crystallography Open Database"}, "ground_state": {"method": "r²SCAN+rVV10", "program": "dft", "energy_above_hull_meV_per_atom": 134, "magnetic_order": "none"}, "notes_on_the_results": {"notes": ["Without the coupling, neither edge is a threefold level that lies clear of the other bands, so no split-off energy is given.", "Spins at the valence edge: the band's two branches lie within 1 meV of each other. Near Γ they have no splitting that is linear in k, or one with a coefficient under 0.05 eV Å.", "Spins at the conduction edge: the band's two branches lie within 1 meV of each other. Near Γ they have no splitting that is linear in k, or one with a coefficient under 0.05 eV Å.", "The remaining notes are on the crystal's structure and ground state.", "The crystal's relaxation moved far from the starting structure."]}, "run_times": {"this_property": ["r²SCAN single point, 2 runs (68 atoms): 13 s (18 k-points) and 24 s (60 k-points) on 16 vCPUs (AMD EPYC).", "r²SCAN single point with band energies, 2 runs (68 atoms, 18 k-points): 23 s (bands at 20 k-points) and 35 s (bands at 57 k-points) on 16 vCPUs (AMD EPYC).", "r²SCAN+SOC single point with band energies (68 atoms, 18 k-points, with a search for the band edges over many further k-points): 3.0 min on 16 vCPUs (AMD EPYC).", "Together these used 73 vCPU-minutes."]}}